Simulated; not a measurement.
{"formula": "UMoB4", "space_group": "Pbam", "property": "orbital make-up of the electronic states", "method": {"name": "r²SCAN, with Löwdin's projections of the states", "program": "our DFT code", "known_error": "In our tests on 61 crystals, our DFT code and VASP agreed within 0.05 eV on a centre and 1 point on a share nine times in ten, but another choice of orbitals often changes a share by 10 to 60% of itself, and typically moves a centre by 0.1 eV, or by 0.3 for an early metal's d and 0.7 for a metal's p."}, "notes": ["Our DFT code projects the states on free atoms' orbitals, made orthogonal by Löwdin's method, and our own script averages over energy, so counts and shares are approximate.", "A shell's centre is the mean energy of the middle 80% of its filled states, over all its element's atoms, and its marks are the means around their 10% and 90% points. Its count includes its share of the bonds, so a formally empty shell has one too.", "Energies are from the Fermi level, and states are counted down to −12 eV, or −17 for U 6d, Mo 4d and B 2p. A shell may have gaps between its marks, so its centre is a mean and needn't be a level. Weight in a distant band can pull a mark far out, and the centre too.", "In reality the 5f states of U are much changed by spin–orbit coupling and by correlation, which are left out, so their figures are only a rough guide.", "Densities of states are of both spins, and are converged to about 5%, except beside narrow peaks and in dips. Those at the Fermi level are averaged over about 0.1 eV, so beside a steep edge they take in its tail.", "The rest of the states lies in shells that aren't named, such as most elements' outer s, or in no orbital, as between the atoms. Most metals' empty p shells aren't projected on, so their neighbours' counts and shares take in part of that weight.", "The d shell of U is wide enough to take in part of the neighbours' states, so its weight in the filled states and at the Fermi level can be too high.", "The remaining notes are on the crystal's structure and ground state.", "A partly filled 5f shell has several states in r²SCAN, and a calculation can end in one that is up to 0.1 eV per atom above the lowest, with another gap and another ranking of the magnetic orders. In our tests, r²SCAN's volumes for metals with moments on uranium ran from 4% too small to 7% too large.", "DFT can miss strong correlation in the 5f bands of uranium, so the real states at the Fermi level may be quite different.", "r²SCAN can give a metal moments that are too large, or that the real one lacks, and can choose the wrong order."], "caution": "The crystal's structure or ground state is in some doubt; see the notes after the results.", "structure": {"cell": {"a": 5.945, "b": 11.544, "c": 3.692}, "sites": [["U", "4g", 0.1275, 0.1501, 0], ["Mo", "4g", 0.1355, 0.4101, 0], ["B", "4h", 0.0251, 0.6928, 0.5], ["B", "4h", 0.1149, 0.5469, 0.5], ["B", "4h", 0.1333, 0.9674, 0.5], ["B", "4h", 0.2122, 0.8125, 0.5]], "relaxed_in": "r²SCAN", "starting_structure": "a calculated one from the Materials Project"}, "values": {"filled_shells": {"U 6d": {"electrons_per_atom": 2.7, "centre_eV": -4.11, "lower_mark_eV": -9.9, "upper_mark_eV": -1.0}, "U 5f": {"electrons_per_atom": 2.8, "centre_eV": -1.09, "lower_mark_eV": -3.7, "upper_mark_eV": -0.2}, "Mo 4d": {"electrons_per_atom": 4.9, "centre_eV": -3.13, "lower_mark_eV": -7.6, "upper_mark_eV": -0.7}, "B 2p": {"electrons_per_atom": 2.3, "centre_eV": -4.47, "lower_mark_eV": -9.2, "upper_mark_eV": -1.8}}, "states_at_the_fermi_level_per_eV_per_atom": 0.45, "mean_states_per_eV_per_atom_in_ranges_from_the_fermi_level": {"−1.5 to 0 eV": 0.45, "−0.3 to 0 eV": 0.44, "0 to 0.3 eV": 0.49, "0 to 1.5 eV": 0.88}, "shares_at_the_fermi_level_percent": {"U 5f": 54, "Mo 4d": 26, "B 2p": 10, "U 6d": 7, "the rest": 2}, "states_at_the_fermi_level_per_eV_per_atom_of_its_element": {"U 6d": 0.19, "U 5f": 1.45, "Mo 4d": 0.71, "B 2p": 0.069}}, "ground_state": {"method": "r²SCAN", "program": "our DFT code", "energy_above_hull_meV_per_atom": 5, "magnetic_order": "antiferromagnetic"}, "notes_on_the_results": {"notes": ["Within 1.5 eV of the Fermi level the density of states, per eV and atom and averaged over about 0.1 eV, is highest (1.26) at +1.45 eV. Within 1.5 eV of the Fermi level it is lowest (0.30) at −1.30 eV.", "The remaining notes are on the crystal's structure and ground state.", "The ground state's moments on uranium are the spins alone, without the orbital moments that spin–orbit coupling brings. The real moments on uranium, and their order, may be quite different, and in many such metals they vanish."]}, "run_times": {"this_property": ["Our DFT code, r²SCAN single point with density of states (48 atoms, 90 k-points, 594-point k-mesh for the density of states, spin-polarised): 4.5 min on 16 vCPUs (AMD EPYC)."]}}